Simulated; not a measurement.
{"formula": "BaAg4Ge", "space_group": "Cmcm", "property": "optical response and colour of a metal", "method": {"name": "r²SCAN", "program": "dft", "known_error": "In our tests on 21 metals, its reflectance near 633 nm missed the measured one by 4 percentage points in the median, but by 19 to 28 in copper, TiN and AuAl₂, and in an earlier test by 38 in VN."}, "notes": ["The spectrum is that of independent particles, without local fields or spin–orbit coupling. The free electrons' damping isn't calculated, but taken as 0.1 eV. The transitions between bands are smeared by 0.1 eV, and their lifetimes, which would smooth peaks and dips, are left out.", "A reflectance is a flat surface's at normal incidence, and the colour is that of its mirror reflection in daylight. They and ε are means over polarisations. The film is free-standing and has that mean ε, and the sunlight is AM1.5G. The sphere is far smaller than the wavelength, and a value for a range is a mean over photon energy.", "r²SCAN puts the filled d bands of Ag too high, so any transitions from them begin too low, in a true metal by some tenths of an eV.", "The lowest plasmon is taken as the first energy at which ε₁ rises through zero with an ε₂ under 2, or under 5 if that zero is sharp. The strongest peak of energy loss can lie far higher. Over 8 eV ε₁ often grazes zero, so the plasmon can be many eV wide, and another zero could have counted. Its energy hasn't been tested against measurement."], "values": {"unscreened_plasma_energy_of_free_electrons_eV": 2.81, "least_unscreened_plasma_energy_over_polarisations_eV": 2.38, "polarisation_of_plasmon_and_onset": "along a", "lowest_plasmon_eV": 8.76, "interband_onset_eV": null, "reflectance_percent": {"450 nm": 53, "550 nm": 57, "633 nm": 60, "650 nm": 60}, "permittivity_at_633_nm": {"ε1": -7.2, "ε2": 16}, "interband_ε2": {"0.5 eV": 55, "0.75 eV": 59, "1 eV": 39, "1.25 eV": 31, "1.5 eV": 22, "2 eV": 15, "3 eV": 7.2, "5 eV": 4.5}, "plasmonic_quality_−ε1/ε2_at_633_nm": 0.44, "colour_CIELAB": {"L*": 80, "a*": 1, "b*": 4, "C*": 4}, "sunlight_absorbed_by_an_opaque_piece_percent": 41, "daylight_through_a_10_nm_film_percent": 33, "width_of_hyperbolic_range_eV": 0.0, "absorption_of_a_small_sphere_in_water_um2_per_um3": {"400 to 700 nm": 23, "700 to 1350 nm": 5.1}, "mean_interband_ε2_from_800_to_2500_nm": 40}, "structure": {"cell": {"a": 4.744, "b": 21, "c": 5.746}, "sites": [["Ba", "4c", 0, 0.4002, 0.25], ["Ag", "4a", 0, 0, 0], ["Ag", "4c", 0, 0.6718, 0.25], ["Ag", "8f", 0, 0.2124, 0.5022], ["Ge", "4c", 0, 0.1028, 0.25]], "relaxed_in": "r²SCAN", "starting_structure": "a calculated one from the Alexandria database"}, "ground_state": {"method": "r²SCAN", "program": "dft", "energy_above_hull_meV_per_atom": 116, "magnetic_order": "none"}, "notes_on_the_results": {"notes": ["The free electrons' plasma energy is 2.81 eV (3.0 along a, 3.0 along b and 2.4 along c). The plasmon is given for light polarised along a, where the crystal conducts best. That polarisation's ε₁ first rises through zero at 0.78 eV, but with an ε₂ of 22 that is too damped to count as a plasmon. The lowest zero that is sharp, or has little loss, is the plasmon at 8.76 eV. By axis, the lowest plasmons are: none under 8 eV (a zero at 0.78 eV is too damped) along a, none under 8 eV (a zero at 0.28 eV is too damped) along b and 7.91 eV (a zero at 0.24 eV is too damped) along c.", "Up to 8 eV, the mean ε₂ of the transitions between bands has a local peak of 59 at 0.7 eV. For light polarised along a, the ε₂ of the transitions between bands is already over 1 at 0.3 eV, the lowest energy that is looked at, so no onset is given. A clear window, in which it stays under 1 just above the plasmon, is looked for only where the plasmon lies under 5 eV.", "At 633 nm, by axis, ε is −0.62 + 15i along a, −15 + 16i along b and −6.0 + 18i along c. Depending on the polarisation, it reflects 49% along a, 72% along b and 59% along c, a contrast of 23 points.", "Between 0.5 and 5 eV, a small sphere of it in water absorbs with its most prominent peak at 3.64 eV, where its cross-section for each volume is 80 μm² per μm³ and ε is −3.0 + 2.8i for the polarisation that absorbs most. The sphere's plasmon needs ε₁ near −3.5 and a small ε₂.", "From 0.3 eV, the lowest energy that is looked at, to 1.85 eV, ε₁ is negative for one polarisation and positive for another, and that is the widest of several such stretches. But to count as hyperbolic it has to be larger in size than ε₂ in both, and no such range is 0.05 eV wide. Within that stretch it comes nearest at 0.40 eV, where ε is −18 + 35i along a, 43 + 83i along b and 12 + 70i along c."]}, "run_times": {"this_property": ["r²SCAN single point with independent-particle optics (12 atoms, 216 k-points, 108-point k-mesh for the optics, 192 bands, k·p interpolation between the k-points): 4.5 min on 4 vCPUs (Intel Xeon)."]}}